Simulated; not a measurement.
{"formula": "Co13Ga9", "space_group": "C2/m", "property": "orbital make-up of the electronic states", "method": {"name": "r²SCAN, with Löwdin's projections of the states", "program": "our DFT code", "known_error": "In our tests on 61 crystals, our DFT code and VASP agreed within 0.05 eV on a centre and 1 point on a share nine times in ten, but another choice of orbitals often changes a share by 10 to 60% of itself, and typically moves a centre by 0.1 eV, or by 0.3 for an early metal's d and 0.7 for a metal's p."}, "notes": ["Our DFT code projects the states on free atoms' orbitals, made orthogonal by Löwdin's method, and our own script averages over energy, so counts and shares are approximate.", "A shell's centre is the mean energy of the middle 80% of its filled states, over all its element's atoms, and its marks are the means around their 10% and 90% points. Its count includes its share of the bonds, so a formally empty shell has one too.", "Energies are from the Fermi level, and states are counted down to −12 eV, or −17 for Ga 4s and Ga 4p. A shell may have gaps between its marks, so its centre is a mean and needn't be a level. Weight in a distant band can pull a mark far out, and the centre too.", "Densities of states are of both spins, and are converged to about 5%, except beside narrow peaks and in dips. Those at the Fermi level are averaged over about 0.1 eV, so beside a steep edge they take in its tail.", "The rest of the states lies in shells that aren't named, such as most elements' outer s, or in no orbital, as between the atoms. Most metals' empty p shells aren't projected on, so their neighbours' counts and shares take in part of that weight.", "The remaining notes are on the crystal's structure and ground state.", "r²SCAN puts the magnetic metals Cr, Fe and Co too low in energy beside many of their compounds, so one that has been made can seem unstable, most of all where that element is among its competing phases.", "r²SCAN can give a metal moments that are too large, or that the real one lacks, and can choose the wrong order."], "values": {"filled_shells": {"Co 3d": {"electrons_per_atom": 7.9, "centre_eV": -2.24, "lower_mark_eV": -4.4, "upper_mark_eV": -0.6}, "Ga 4s": {"electrons_per_atom": 1.2, "centre_eV": -7.33, "lower_mark_eV": -10.2, "upper_mark_eV": -3.5}, "Ga 4p": {"electrons_per_atom": 2.4, "centre_eV": -4.09, "lower_mark_eV": -8.4, "upper_mark_eV": -1.3}}, "states_at_the_fermi_level_per_eV_per_atom": 0.58, "mean_states_per_eV_per_atom_in_ranges_from_the_fermi_level": {"−1.5 to 0 eV": 1.07, "−0.3 to 0 eV": 0.68, "0 to 0.3 eV": 0.61, "0 to 1.5 eV": 0.62}, "shares_at_the_fermi_level_percent": {"Co 3d": 78, "Ga 4p": 15, "Ga 4s": 2, "the rest": 5}, "states_at_the_fermi_level_per_eV_per_atom_of_its_element": {"Co 3d": 0.77, "Ga 4s": 0.034, "Ga 4p": 0.21}}, "structure": {"cell": {"a": 9.77, "b": 7.942, "c": 8.465, "beta": 125.25}, "sites": [["Co", "2a", 0, 0, 0], ["Co", "4f", 0.25, 0.25, 0.5], ["Co", "4h", 0, 0.2392, 0.5], ["Co", "4i", 0.2455, 0, 0.9891], ["Co", "4i", 0.2472, 0, 0.6705], ["Co", "8j", 0.0061, 0.2545, 0.8349], ["Ga", "2b", 0, 0.5, 0], ["Ga", "4i", 0.023, 0, 0.332], ["Ga", "4i", 0.4794, 0, 0.6407], ["Ga", "8j", 0.2463, 0.2294, 0.1778]], "relaxed_in": "r²SCAN", "starting_structure": "a guess, made by putting other elements into another crystal's structure, and relaxing or resizing it with learned potentials"}, "ground_state": {"method": "r²SCAN", "program": "our DFT code", "energy_above_hull_meV_per_atom": 46, "magnetic_order": "ferromagnetic"}, "notes_on_the_results": {"notes": ["Within 1.5 eV of the Fermi level the density of states, per eV and atom and averaged over about 0.1 eV, is highest (1.50) at the lower end of that range. Within 1.5 eV of the Fermi level it is lowest (0.36) at the upper end of that range."]}, "run_times": {"this_property": ["Our DFT code, r²SCAN single point with density of states (22 atoms, 7×7×7 k-mesh, 12×12×12 k-mesh for the density of states, spin-polarised): 8.6 min on 16 vCPUs (AMD EPYC)."]}}